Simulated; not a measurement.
{"material": "amorphous La₂Si₂O₇ on 4H-SiC", "family": "amorphous insulators on GaN and silicon carbide", "design": {"channel": "4H-SiC", "host": "La", "guest": "Si", "share": 0.5, "nitrogen": 0}, "what": "one periodic stack of amorphous La₂Si₂O₇ and 4H-SiC(0001), with two interfaces", "formula": "La18C120H24O75Si138", "method": "Quenched from the melt with the learned potential PET-MAD, and partly relaxed in r²SCAN with the channel's inner planes held. The barriers use this stack's line-up, HSE06 edges for the channel, and dielectric-dependent PBE0 edges for the vibrating glass. The channel is two mirrored halves, whose backs are capped with hydrogen and face each other across a gap.", "check_against_measurements": {"summary": "Barriers for holes were compared with 18 photoemission values from three groups, mostly of simple oxides on GaN. A change of insulator within one group's values was 0.63 eV off, against 1.03 eV for predicting no change, but among the metal oxides alone it was hardly better than predicting no change. Barriers for electrons failed the same check (1.6 eV off, no better than no change), and oxynitrides, the interface's own dipole and the other properties are unchecked.", "properties": {"barrier for holes": {"bar": "missed, with an error in a change of 0.63 eV, where 0.5 was allowed and predicting no change gives 1.03", "least_change_taken_as_resolved": "0.65 eV"}}, "failed": {"barrier for electrons": "an error in a change of 1.63 eV, against a bar of 0.50 and 1.60 for predicting no change"}}, "known_limit": "Against 12 measured cases on GaN and SiC, ten of this method's conduction edges were within about 0.8 eV, as often high as low. MgO's was about 3 eV too low, and that of an oxide of Al and Ti 1.5 eV too high. So a change in the barrier for electrons between insulators was no better than predicting none.", "caveats": ["By our own rule, a cell is partly crystallised if its cations' strongest Bragg peak is over half a perfect crystal's. Glassy ones have 0.15 to 0.4 of it, and some lie between.", "The hybrid's gaps of these glasses can miss those of real films by about 2 eV either way. Silica's is 9.9 eV against a measured 8.9 (Afanas'ev and Stesmans, 2000), and MgO's barriers on GaN are 2.3 eV for holes and 0.1 for electrons, against a measured 1.2 and 2.8 (Supardan and colleagues, 2019)."], "against_photoemission": "This very pair wasn't compared. In the check's SiO₂ on 4H-SiC, the insulator's conduction edge over the channel's valence edge is 0.13 eV above one group's measured value, and the barrier for holes is 0.88 eV above one group's measured value. This design may miss by another amount.", "quench_ps": 13.8, "partly_crystallised": false, "strongest_bragg_peak_of_the_cations": 0.228, "barriers_ev": {"electrons": 0.509, "holes": 3.112}, "r2scan_gap_at_one_k_point_ev": 2.575, "largest_force_left_ev_angstrom": 0.32, "structure_from_learned_potential": {"lattice_angstrom": [[9.228, 5.328, 0.0], [-9.228, 5.328, 0.0], [0.0, 0.0, 47.174]], "sites_fractional": [["Si", 0.0016, 0.5007, 0.5812], ["Si", 0.1665, 0.8384, 0.5782], ["Si", 1.0, 0.0017, 0.5819], ["Si", 0.1655, 0.3344, 0.5799], ["Si", 0.3297, 0.6678, 0.5813], ["Si", 0.3344, 0.1711, 0.5784], ["Si", 0.4987, 0.4985, 0.5828], ["Si", 0.6668, 0.8356, 0.5822], ["Si", 0.4958, 0.0017, 0.5798], ["Si", 0.6668, 0.3315, 0.5807], ["Si", 0.8336, 0.6664, 0.5828], ["Si", 0.8359, 0.1691, 0.5801], ["C", 0.1654, 0.6689, 0.5674], ["C", 0.3337, 0.0035, 0.5658], ["C", 0.1661, 0.1678, 0.5671], ["C", 0.3346, 0.5028, 0.5682], ["C", 0.4977, 0.8342, 0.5686], ["C", 0.5019, 0.3363, 0.5673], ["C", 0.6659, 0.6664, 0.5694], ["C", 0.8335, 0.0005, 0.5677], ["C", 0.6652, 0.1646, 0.5674], ["C", 0.8344, 0.5005, 0.5685], ["C", 0.9971, 0.8332, 0.5677], ["C", 0.0004, 0.336, 0.567], ["Si", 0.1662, 0.6665, 0.5274], ["Si", 0.3337, 0.0007, 0.5265], ["Si", 0.166, 0.1666, 0.5273], ["Si", 0.3341, 0.5008, 0.5279], ["Si", 0.4997, 0.8334, 0.5279], ["Si", 0.5005, 0.3344, 0.5274], ["Si", 0.6665, 0.6665, 0.5285], ["Si", 0.8334, 0.9998, 0.5279], ["Si", 0.6662, 0.166, 0.5274], ["Si", 0.8337, 0.5004, 0.528], ["Si", 0.9986, 0.8329, 0.5277], ["Si", 0.9999, 0.3339, 0.5273], ["C", 0.1667, 0.5, 0.5143], ["C", 0.3333, 0.8333, 0.5143], ["C", 0.1667, 1.0, 0.5143], ["C", 0.3333, 0.3333, 0.5143], ["C", 0.5, 0.6667, 0.5143], ["C", 0.5, 0.1667, 0.5143], ["C", 0.6667, 0.5, 0.5143], ["C", 0.8333, 0.8333, 0.5143], ["C", 0.6667, 1.0, 0.5143], ["C", 0.8333, 0.3333, 0.5143], ["C", 0.0, 0.6667, 0.5143], ["C", 0.0, 0.1667, 0.5143], ["Si", 0.1667, 0.5, 0.4742], ["Si", 0.3333, 0.8333, 0.4742], ["Si", 0.1667, 1.0, 0.4742], ["Si", 0.3333, 0.3333, 0.4742], ["Si", 0.5, 0.6667, 0.4742], ["Si", 0.5, 0.1667, 0.4742], ["Si", 0.6667, 0.5, 0.4742], ["Si", 0.8333, 0.8333, 0.4742], ["Si", 0.6667, 1.0, 0.4742], ["Si", 0.8333, 0.3333, 0.4742], ["Si", 0.0, 0.6667, 0.4742], ["Si", 0.0, 0.1667, 0.4742], ["C", 0.1667, 0.6667, 0.4608], ["C", 0.3333, 0.0, 0.4608], ["C", 0.1667, 0.1667, 0.4608], ["C", 0.3333, 0.5, 0.4608], ["C", 0.5, 0.8333, 0.4608], ["C", 0.5, 0.3333, 0.4608], ["C", 0.6667, 0.6667, 0.4608], ["C", 0.8333, 0.0, 0.4608], ["C", 0.6667, 0.1667, 0.4608], ["C", 0.8333, 0.5, 0.4608], ["C", 0.0, 0.8333, 0.4608], ["C", 0.0, 0.3333, 0.4608], ["Si", 0.1667, 0.6667, 0.4208], ["Si", 0.3333, 0.0, 0.4208], ["Si", 0.1667, 0.1667, 0.4208], ["Si", 0.3333, 0.5, 0.4208], ["Si", 0.5, 0.8333, 0.4208], ["Si", 0.5, 0.3333, 0.4208], ["Si", 0.6667, 0.6667, 0.4208], ["Si", 0.8333, 0.0, 0.4208], ["Si", 0.6667, 0.1667, 0.4208], ["Si", 0.8333, 0.5, 0.4208], ["Si", 0.0, 0.8333, 0.4208], ["Si", 0.0, 0.3333, 0.4208], ["C", 1.0, 0.5, 0.4076], ["C", 0.1667, 0.8333, 0.4076], ["C", 0.0, 0.0, 0.4076], ["C", 0.1667, 0.3333, 0.4076], ["C", 0.3333, 0.6667, 0.4076], ["C", 0.3333, 0.1667, 0.4076], ["C", 0.5, 0.5, 0.4076], ["C", 0.6667, 0.8333, 0.4076], ["C", 0.5, 1.0, 0.4076], ["C", 0.6667, 0.3333, 0.4076], ["C", 0.8333, 0.6667, 0.4076], ["C", 0.8333, 0.1667, 0.4076], ["Si", 1.0, 0.5, 0.3674], ["Si", 0.1667, 0.8333, 0.3674], ["Si", 0.0, 0.0, 0.3674], ["Si", 0.1667, 0.3333, 0.3674], ["Si", 0.3333, 0.6667, 0.3674], ["Si", 0.3333, 0.1667, 0.3674], ["Si", 0.5, 0.5, 0.3674], ["Si", 0.6667, 0.8333, 0.3674], ["Si", 0.5, 1.0, 0.3674], ["Si", 0.6667, 0.3333, 0.3674], ["Si", 0.8333, 0.6667, 0.3674], ["Si", 0.8333, 0.1667, 0.3674], ["C", 0.1667, 0.6667, 0.3541], ["C", 0.3333, 0.0, 0.3541], ["C", 0.1667, 0.1667, 0.3541], ["C", 0.3333, 0.5, 0.3541], ["C", 0.5, 0.8333, 0.3541], ["C", 0.5, 0.3333, 0.3541], ["C", 0.6667, 0.6667, 0.3541], ["C", 0.8333, 0.0, 0.3541], ["C", 0.6667, 0.1667, 0.3541], ["C", 0.8333, 0.5, 0.3541], ["C", 0.0, 0.8333, 0.3541], ["C", 0.0, 0.3333, 0.3541], ["H", 0.1667, 0.6667, 0.3314], ["H", 0.3333, 0.0, 0.3314], ["H", 0.1667, 0.1667, 0.3314], ["H", 0.3333, 0.5, 0.3314], ["H", 0.5, 0.8333, 0.3314], ["H", 0.5, 0.3333, 0.3314], ["H", 0.6667, 0.6667, 0.3314], ["H", 0.8333, 0.0, 0.3314], ["H", 0.6667, 0.1667, 0.3314], ["H", 0.8333, 0.5, 0.3314], ["H", 0.0, 0.8333, 0.3314], ["H", 0.0, 0.3333, 0.3314], ["Si", 0.0001, 0.5019, 0.0023], ["Si", 0.1659, 0.8341, 0.0], ["Si", 0.9989, 0.0001, 0.9979], ["Si", 0.166, 0.3363, 0.9979], ["Si", 0.3337, 0.6694, 0.0024], ["Si", 0.3347, 0.1725, 0.9992], ["Si", 0.5026, 0.5088, 0.0006], ["Si", 0.6682, 0.8364, 0.9988], ["Si", 0.4983, 0.9996, 0.0004], ["Si", 0.6629, 0.3335, 0.0001], ["Si", 0.8365, 0.6669, 0.0011], ["Si", 0.831, 0.1679, 0.9982], ["C", 0.1664, 0.6695, 0.0147], ["C", 0.3317, 0.0029, 0.0124], ["C", 0.1663, 0.1691, 0.0115], ["C", 0.3313, 0.5007, 0.0134], ["C", 0.5014, 0.8345, 0.0137], ["C", 0.4993, 0.3374, 0.0133], ["C", 0.6706, 0.6718, 0.0137], ["C", 0.8341, 0.0032, 0.0121], ["C", 0.6656, 0.1677, 0.0129], ["C", 0.8313, 0.4972, 0.0138], ["C", 0.0022, 0.8364, 0.0131], ["C", 0.999, 0.3332, 0.0125], ["Si", 0.1666, 0.6674, 0.0542], ["Si", 0.3327, 0.0006, 0.0531], ["Si", 0.1665, 0.1671, 0.0525], ["Si", 0.3326, 0.4995, 0.0534], ["Si", 0.5009, 0.8336, 0.0536], ["Si", 0.4997, 0.3339, 0.0534], ["Si", 0.6674, 0.668, 0.0534], ["Si", 0.8335, 0.0005, 0.0526], ["Si", 0.6669, 0.1669, 0.0531], ["Si", 0.8325, 0.499, 0.0537], ["Si", 0.0006, 0.8345, 0.0532], ["Si", 0.9997, 0.3326, 0.053], ["C", 0.1667, 0.5, 0.0666], ["C", 0.3333, 0.8333, 0.0666], ["C", 0.1667, 1.0, 0.0666], ["C", 0.3333, 0.3333, 0.0666], ["C", 0.5, 0.6667, 0.0666], ["C", 0.5, 0.1667, 0.0666], ["C", 0.6667, 0.5, 0.0666], ["C", 0.8333, 0.8333, 0.0666], ["C", 0.6667, 1.0, 0.0666], ["C", 0.8333, 0.3333, 0.0666], ["C", 0.0, 0.6667, 0.0666], ["C", 0.0, 0.1667, 0.0666], ["Si", 0.1667, 0.5, 0.1067], ["Si", 0.3333, 0.8333, 0.1067], ["Si", 0.1667, 1.0, 0.1067], ["Si", 0.3333, 0.3333, 0.1067], ["Si", 0.5, 0.6667, 0.1067], ["Si", 0.5, 0.1667, 0.1067], ["Si", 0.6667, 0.5, 0.1067], ["Si", 0.8333, 0.8333, 0.1067], ["Si", 0.6667, 1.0, 0.1067], ["Si", 0.8333, 0.3333, 0.1067], ["Si", 0.0, 0.6667, 0.1067], ["Si", 0.0, 0.1667, 0.1067], ["C", 0.1667, 0.6667, 0.1201], ["C", 0.3333, 0.0, 0.1201], ["C", 0.1667, 0.1667, 0.1201], ["C", 0.3333, 0.5, 0.1201], ["C", 0.5, 0.8333, 0.1201], ["C", 0.5, 0.3333, 0.1201], ["C", 0.6667, 0.6667, 0.1201], ["C", 0.8333, 0.0, 0.1201], ["C", 0.6667, 0.1667, 0.1201], ["C", 0.8333, 0.5, 0.1201], ["C", 0.0, 0.8333, 0.1201], ["C", 0.0, 0.3333, 0.1201], ["Si", 0.1667, 0.6667, 0.1601], ["Si", 0.3333, 0.0, 0.1601], ["Si", 0.1667, 0.1667, 0.1601], ["Si", 0.3333, 0.5, 0.1601], ["Si", 0.5, 0.8333, 0.1601], ["Si", 0.5, 0.3333, 0.1601], ["Si", 0.6667, 0.6667, 0.1601], ["Si", 0.8333, 0.0, 0.1601], ["Si", 0.6667, 0.1667, 0.1601], ["Si", 0.8333, 0.5, 0.1601], ["Si", 0.0, 0.8333, 0.1601], ["Si", 0.0, 0.3333, 0.1601], ["C", 1.0, 0.5, 0.1734], ["C", 0.1667, 0.8333, 0.1734], ["C", 0.0, 0.0, 0.1734], ["C", 0.1667, 0.3333, 0.1734], ["C", 0.3333, 0.6667, 0.1734], ["C", 0.3333, 0.1667, 0.1734], ["C", 0.5, 0.5, 0.1734], ["C", 0.6667, 0.8333, 0.1734], ["C", 0.5, 1.0, 0.1734], ["C", 0.6667, 0.3333, 0.1734], ["C", 0.8333, 0.6667, 0.1734], ["C", 0.8333, 0.1667, 0.1734], ["Si", 1.0, 0.5, 0.2135], ["Si", 0.1667, 0.8333, 0.2135], ["Si", 0.0, 0.0, 0.2135], ["Si", 0.1667, 0.3333, 0.2135], ["Si", 0.3333, 0.6667, 0.2135], ["Si", 0.3333, 0.1667, 0.2135], ["Si", 0.5, 0.5, 0.2135], ["Si", 0.6667, 0.8333, 0.2135], ["Si", 0.5, 1.0, 0.2135], ["Si", 0.6667, 0.3333, 0.2135], ["Si", 0.8333, 0.6667, 0.2135], ["Si", 0.8333, 0.1667, 0.2135], ["C", 0.1667, 0.6667, 0.2269], ["C", 0.3333, 0.0, 0.2269], ["C", 0.1667, 0.1667, 0.2269], ["C", 0.3333, 0.5, 0.2269], ["C", 0.5, 0.8333, 0.2269], ["C", 0.5, 0.3333, 0.2269], ["C", 0.6667, 0.6667, 0.2269], ["C", 0.8333, 0.0, 0.2269], ["C", 0.6667, 0.1667, 0.2269], ["C", 0.8333, 0.5, 0.2269], ["C", 0.0, 0.8333, 0.2269], ["C", 0.0, 0.3333, 0.2269], ["H", 0.1667, 0.6667, 0.2495], ["H", 0.3333, 0.0, 0.2495], ["H", 0.1667, 0.1667, 0.2495], ["H", 0.3333, 0.5, 0.2495], ["H", 0.5, 0.8333, 0.2495], ["H", 0.5, 0.3333, 0.2495], ["H", 0.6667, 0.6667, 0.2495], ["H", 0.8333, 0.0, 0.2495], ["H", 0.6667, 0.1667, 0.2495], ["H", 0.8333, 0.5, 0.2495], ["H", 0.0, 0.8333, 0.2495], ["H", 0.0, 0.3333, 0.2495], ["O", 0.33, 0.943, 0.8426], ["Si", 0.9028, 0.3746, 0.8362], ["O", 0.8391, 0.1767, 0.6143], ["O", 0.604, 0.2889, 0.7856], ["Si", 0.6032, 0.1156, 0.7026], ["O", 0.915, 0.319, 0.8046], ["O", 0.3496, 0.188, 0.9634], ["O", 0.4703, 0.0048, 0.6163], ["O", 0.1643, 0.523, 0.7276], ["O", 0.1707, 0.6104, 0.9221], ["O", 0.2034, 0.3314, 0.903], ["Si", 0.7839, 0.9513, 0.7004], ["O", 0.7412, 0.046, 0.7902], ["O", 0.5025, 0.1556, 0.9208], ["Si", 0.2677, 0.2124, 0.7517], ["Si", 0.1928, 0.9552, 0.8536], ["O", 0.8382, 0.6631, 0.6178], ["O", 0.4651, 0.9587, 0.6992], ["O", 0.49, 0.4769, 0.6177], ["La", 0.6786, 0.4618, 0.6496], ["O", 0.132, 0.0938, 0.7323], ["O", 0.7115, 0.0223, 0.8592], ["O", 0.2756, 0.0115, 0.6597], ["La", 0.3686, 0.5326, 0.9293], ["O", 0.6314, 0.8013, 0.6935], ["O", 0.3388, 0.1616, 0.6138], ["La", 0.2753, 0.7294, 0.6952], ["La", 0.5656, 0.0754, 0.8205], ["O", 0.8045, 0.7083, 0.8524], ["O", 0.233, 0.1634, 0.7847], ["Si", 0.564, 0.633, 0.7054], ["O", 0.503, 0.5134, 0.6812], ["La", 0.0046, 0.8537, 0.6508], ["Si", 0.9132, 0.7286, 0.8787], ["O", 0.2881, 0.3705, 0.7466], ["La", 0.9889, 0.3433, 0.9294], ["O", 0.1673, 0.81, 0.9644], ["O", 0.2261, 0.094, 0.8725], ["O", 0.0821, 0.7965, 0.8672], ["La", 0.5953, 0.7466, 0.8551], ["O", 0.3158, 0.6713, 0.9672], ["Si", 0.5228, 0.1723, 0.7609], ["O", 0.8262, 0.1737, 0.9631], ["Si", 0.835, 0.1501, 0.878], ["O", 0.3158, 0.606, 0.7765], ["O", 0.8349, 0.574, 0.8957], ["Si", 0.3254, 0.0134, 0.628], ["O", 0.8386, 0.9439, 0.7322], ["O", 0.6371, 0.1914, 0.7343], ["O", 0.5067, 0.5296, 0.9668], ["La", 0.2436, 0.6884, 0.8258], ["O", 0.4095, 0.2061, 0.7428], ["O", 0.0064, 0.0007, 0.616], ["O", 0.3284, 0.5741, 0.8519], ["Si", 0.5004, 0.2654, 0.9443], ["La", 0.1116, 0.0744, 0.9213], ["La", 0.7343, 0.6927, 0.9341], ["O", 0.9196, 0.1087, 0.9013], ["O", 0.1416, 0.7013, 0.6572], ["La", 0.2949, 0.3455, 0.6489], ["O", 0.4927, 0.992, 0.9664], ["O", 0.1087, 0.9615, 0.8244], ["O", 0.6473, 0.2345, 0.6782], ["Si", 0.0813, 0.0426, 0.7994], ["O", 0.0216, 0.522, 0.967], ["O", 0.9818, 0.9252, 0.775], ["La", 0.9148, 0.3462, 0.7264], ["O", 0.2076, 0.5098, 0.6623], ["Si", 0.1638, 0.5879, 0.637], ["O", 0.0005, 0.9948, 0.9635], ["La", 0.2613, 0.336, 0.8566], ["O", 0.4398, 0.6319, 0.7271], ["O", 0.308, 0.665, 0.6162], ["O", 0.5611, 0.7393, 0.9054], ["Si", 0.9045, 0.1773, 0.7899], ["La", 0.6218, 0.9927, 0.9314], ["O", 0.7671, 0.2246, 0.899], ["O", 0.9585, 0.2917, 0.8585], ["O", 0.1871, 0.8695, 0.6129], ["La", 0.6288, 0.3456, 0.886], ["O", 0.6663, 0.3231, 0.6147], ["La", 0.6913, 0.0267, 0.6437], ["O", 0.456, 0.0118, 0.7734], ["O", 0.9883, 0.5456, 0.8339], ["O", 0.5158, 0.3983, 0.9235], ["O", 0.6668, 0.841, 0.9641], ["O", 0.0216, 0.5079, 0.6164], ["Si", 0.9872, 0.945, 0.741], ["O", 0.1664, 0.3353, 0.6142], ["O", 0.8485, 0.6377, 0.6822], ["O", 0.6902, 0.6341, 0.7256], ["Si", 0.8456, 0.6448, 0.7162], ["O", 0.8494, 0.659, 0.9675], ["O", 0.6608, 0.846, 0.6163], ["Si", 0.1685, 0.6654, 0.9535], ["O", 0.0066, 0.1345, 0.8098], ["O", 0.6345, 0.6734, 0.8035], ["La", 0.5798, 0.8024, 0.7762], ["O", 0.7319, 0.3169, 0.842], ["O", 0.9264, 0.8487, 0.9019], ["La", 0.7006, 0.5162, 0.816], ["O", 0.6435, 0.3274, 0.965], ["O", 0.9823, 0.8099, 0.7244], ["O", 0.891, 0.9828, 0.6748], ["O", 0.7484, 0.086, 0.7008], ["O", 0.5115, 0.4208, 0.8504], ["O", 0.1635, 0.3426, 0.9629], ["Si", 0.2914, 0.5244, 0.747], ["O", 0.4932, 0.8295, 0.8184], ["O", 0.9691, 0.229, 0.7586], ["O", 0.8729, 0.5299, 0.7326]]}, "structure_after_r2scan": {"lattice_angstrom": [[9.228, 5.328, 0.0], [-9.228, 5.328, 0.0], [0.0, 0.0, 47.174]], "sites_fractional": [["Si", 0.0022, 0.5002, 0.5813], ["Si", 0.1685, 0.8378, 0.5783], ["Si", 0.0006, 0.0015, 0.5821], ["Si", 0.1651, 0.3333, 0.5797], ["Si", 0.33, 0.666, 0.5815], ["Si", 0.3352, 0.1699, 0.578], ["Si", 0.498, 0.4971, 0.5822], ["Si", 0.6662, 0.8332, 0.5821], ["Si", 0.4976, 0.001, 0.5802], ["Si", 0.667, 0.3302, 0.5804], ["Si", 0.8346, 0.6668, 0.5818], ["Si", 0.8355, 0.1681, 0.5805], ["C", 0.1662, 0.6682, 0.5675], ["C", 0.335, 0.0027, 0.5658], ["C", 0.1665, 0.1671, 0.5672], ["C", 0.3342, 0.5018, 0.5681], ["C", 0.4978, 0.833, 0.5688], ["C", 0.5021, 0.3352, 0.567], ["C", 0.666, 0.6654, 0.569], ["C", 0.8336, 0.9996, 0.568], ["C", 0.6658, 0.164, 0.5674], ["C", 0.8349, 0.4999, 0.5684], ["C", 0.9993, 0.8337, 0.5678], ["C", 1.0, 0.3349, 0.5671], ["Si", 0.1663, 0.6664, 0.5274], ["Si", 0.3341, 0.0006, 0.5265], ["Si", 0.166, 0.1664, 0.5273], ["Si", 0.3341, 0.5007, 0.5279], ["Si", 0.4996, 0.8332, 0.528], ["Si", 0.5006, 0.3342, 0.5273], ["Si", 0.6664, 0.6662, 0.5283], ["Si", 0.8335, 0.9997, 0.528], ["Si", 0.6662, 0.1657, 0.5275], ["Si", 0.8339, 0.5001, 0.528], ["Si", 0.9991, 0.8331, 0.5276], ["Si", 0.9997, 0.3336, 0.5274], ["C", 0.1667, 0.5, 0.5143], ["C", 0.3333, 0.8333, 0.5143], ["C", 0.1667, 1.0, 0.5143], ["C", 0.3333, 0.3333, 0.5143], ["C", 0.5, 0.6667, 0.5143], ["C", 0.5, 0.1667, 0.5143], ["C", 0.6667, 0.5, 0.5143], ["C", 0.8333, 0.8333, 0.5143], ["C", 0.6667, 1.0, 0.5143], ["C", 0.8333, 0.3333, 0.5143], ["C", 0.0, 0.6667, 0.5143], ["C", 0.0, 0.1667, 0.5143], ["Si", 0.1667, 0.5, 0.4742], ["Si", 0.3333, 0.8333, 0.4742], ["Si", 0.1667, 1.0, 0.4742], ["Si", 0.3333, 0.3333, 0.4742], ["Si", 0.5, 0.6667, 0.4742], ["Si", 0.5, 0.1667, 0.4742], ["Si", 0.6667, 0.5, 0.4742], ["Si", 0.8333, 0.8333, 0.4742], ["Si", 0.6667, 1.0, 0.4742], ["Si", 0.8333, 0.3333, 0.4742], ["Si", 0.0, 0.6667, 0.4742], ["Si", 0.0, 0.1667, 0.4742], ["C", 0.1667, 0.6667, 0.4608], ["C", 0.3333, 0.0, 0.4608], ["C", 0.1667, 0.1667, 0.4608], ["C", 0.3333, 0.5, 0.4608], ["C", 0.5, 0.8333, 0.4608], ["C", 0.5, 0.3333, 0.4608], ["C", 0.6667, 0.6667, 0.4608], ["C", 0.8333, 0.0, 0.4608], ["C", 0.6667, 0.1667, 0.4608], ["C", 0.8333, 0.5, 0.4608], ["C", 0.0, 0.8333, 0.4608], ["C", 0.0, 0.3333, 0.4608], ["Si", 0.1667, 0.6667, 0.4208], ["Si", 0.3333, 0.0, 0.4208], ["Si", 0.1667, 0.1667, 0.4208], ["Si", 0.3333, 0.5, 0.4208], ["Si", 0.5, 0.8333, 0.4208], ["Si", 0.5, 0.3333, 0.4208], ["Si", 0.6667, 0.6667, 0.4208], ["Si", 0.8333, 0.0, 0.4208], ["Si", 0.6667, 0.1667, 0.4208], ["Si", 0.8333, 0.5, 0.4208], ["Si", 0.0, 0.8333, 0.4208], ["Si", 0.0, 0.3333, 0.4208], ["C", 1.0, 0.5, 0.4076], ["C", 0.1667, 0.8333, 0.4076], ["C", 0.0, 0.0, 0.4076], ["C", 0.1667, 0.3333, 0.4076], ["C", 0.3333, 0.6667, 0.4076], ["C", 0.3333, 0.1667, 0.4076], ["C", 0.5, 0.5, 0.4076], ["C", 0.6667, 0.8333, 0.4076], ["C", 0.5, 1.0, 0.4076], ["C", 0.6667, 0.3333, 0.4076], ["C", 0.8333, 0.6667, 0.4076], ["C", 0.8333, 0.1667, 0.4076], ["Si", 1.0, 0.5, 0.3674], ["Si", 0.1667, 0.8333, 0.3674], ["Si", 0.0, 0.0, 0.3674], ["Si", 0.1667, 0.3333, 0.3674], ["Si", 0.3333, 0.6667, 0.3674], ["Si", 0.3333, 0.1667, 0.3674], ["Si", 0.5, 0.5, 0.3674], ["Si", 0.6667, 0.8333, 0.3674], ["Si", 0.5, 1.0, 0.3674], ["Si", 0.6667, 0.3333, 0.3674], ["Si", 0.8333, 0.6667, 0.3674], ["Si", 0.8333, 0.1667, 0.3674], ["C", 0.1667, 0.6667, 0.3541], ["C", 0.3333, 0.0, 0.3541], ["C", 0.1667, 0.1667, 0.3541], ["C", 0.3333, 0.5, 0.3541], ["C", 0.5, 0.8333, 0.3541], ["C", 0.5, 0.3333, 0.3541], ["C", 0.6667, 0.6667, 0.3541], ["C", 0.8333, 0.0, 0.3541], ["C", 0.6667, 0.1667, 0.3541], ["C", 0.8333, 0.5, 0.3541], ["C", 0.0, 0.8333, 0.3541], ["C", 0.0, 0.3333, 0.3541], ["H", 0.1667, 0.6667, 0.3314], ["H", 0.3333, 0.0, 0.3314], ["H", 0.1667, 0.1667, 0.3314], ["H", 0.3333, 0.5, 0.3314], ["H", 0.5, 0.8333, 0.3314], ["H", 0.5, 0.3333, 0.3314], ["H", 0.6667, 0.6667, 0.3314], ["H", 0.8333, 0.0, 0.3314], ["H", 0.6667, 0.1667, 0.3314], ["H", 0.8333, 0.5, 0.3314], ["H", 0.0, 0.8333, 0.3314], ["H", 0.0, 0.3333, 0.3314], ["Si", 0.9997, 0.5007, 0.0022], ["Si", 0.1657, 0.832, 0.9999], ["Si", 0.9982, 0.9984, 0.9988], ["Si", 0.1653, 0.3355, 0.998], ["Si", 0.3339, 0.6679, 0.0024], ["Si", 0.335, 0.1716, 0.9991], ["Si", 0.501, 0.507, 0.0004], ["Si", 0.6681, 0.8354, 0.9997], ["Si", 0.4979, 0.9986, 0.0006], ["Si", 0.6625, 0.3325, 0.0003], ["Si", 0.8367, 0.6659, 0.0017], ["Si", 0.8304, 0.1669, 0.9986], ["C", 0.1664, 0.6681, 0.0146], ["C", 0.3311, 0.0018, 0.0123], ["C", 0.1665, 0.1683, 0.0114], ["C", 0.331, 0.4997, 0.0134], ["C", 0.5007, 0.8335, 0.0138], ["C", 0.4988, 0.3365, 0.0132], ["C", 0.6697, 0.6698, 0.0137], ["C", 0.834, 0.0025, 0.0126], ["C", 0.6651, 0.167, 0.013], ["C", 0.8313, 0.496, 0.0139], ["C", 0.0024, 0.8351, 0.0135], ["C", 0.9985, 0.3325, 0.0126], ["Si", 0.1665, 0.6671, 0.0541], ["Si", 0.3323, 0.0004, 0.053], ["Si", 0.1667, 0.1671, 0.0525], ["Si", 0.3325, 0.4993, 0.0534], ["Si", 0.5006, 0.8333, 0.0536], ["Si", 0.4995, 0.3337, 0.0533], ["Si", 0.6672, 0.6676, 0.0534], ["Si", 0.8335, 0.0005, 0.0528], ["Si", 0.6667, 0.1667, 0.0531], ["Si", 0.8324, 0.4985, 0.0537], ["Si", 0.0009, 0.8342, 0.0533], ["Si", 0.9996, 0.3325, 0.053], ["C", 0.1667, 0.5, 0.0666], ["C", 0.3333, 0.8333, 0.0666], ["C", 0.1667, 1.0, 0.0666], ["C", 0.3333, 0.3333, 0.0666], ["C", 0.5, 0.6667, 0.0666], ["C", 0.5, 0.1667, 0.0666], ["C", 0.6667, 0.5, 0.0666], ["C", 0.8333, 0.8333, 0.0666], ["C", 0.6667, 1.0, 0.0666], ["C", 0.8333, 0.3333, 0.0666], ["C", 0.0, 0.6667, 0.0666], ["C", 0.0, 0.1667, 0.0666], ["Si", 0.1667, 0.5, 0.1067], ["Si", 0.3333, 0.8333, 0.1067], ["Si", 0.1667, 1.0, 0.1067], ["Si", 0.3333, 0.3333, 0.1067], ["Si", 0.5, 0.6667, 0.1067], ["Si", 0.5, 0.1667, 0.1067], ["Si", 0.6667, 0.5, 0.1067], ["Si", 0.8333, 0.8333, 0.1067], ["Si", 0.6667, 1.0, 0.1067], ["Si", 0.8333, 0.3333, 0.1067], ["Si", 0.0, 0.6667, 0.1067], ["Si", 0.0, 0.1667, 0.1067], ["C", 0.1667, 0.6667, 0.1201], ["C", 0.3333, 0.0, 0.1201], ["C", 0.1667, 0.1667, 0.1201], ["C", 0.3333, 0.5, 0.1201], ["C", 0.5, 0.8333, 0.1201], ["C", 0.5, 0.3333, 0.1201], ["C", 0.6667, 0.6667, 0.1201], ["C", 0.8333, 0.0, 0.1201], ["C", 0.6667, 0.1667, 0.1201], ["C", 0.8333, 0.5, 0.1201], ["C", 0.0, 0.8333, 0.1201], ["C", 0.0, 0.3333, 0.1201], ["Si", 0.1667, 0.6667, 0.1601], ["Si", 0.3333, 0.0, 0.1601], ["Si", 0.1667, 0.1667, 0.1601], ["Si", 0.3333, 0.5, 0.1601], ["Si", 0.5, 0.8333, 0.1601], ["Si", 0.5, 0.3333, 0.1601], ["Si", 0.6667, 0.6667, 0.1601], ["Si", 0.8333, 0.0, 0.1601], ["Si", 0.6667, 0.1667, 0.1601], ["Si", 0.8333, 0.5, 0.1601], ["Si", 0.0, 0.8333, 0.1601], ["Si", 0.0, 0.3333, 0.1601], ["C", 1.0, 0.5, 0.1734], ["C", 0.1667, 0.8333, 0.1734], ["C", 0.0, 0.0, 0.1734], ["C", 0.1667, 0.3333, 0.1734], ["C", 0.3333, 0.6667, 0.1734], ["C", 0.3333, 0.1667, 0.1734], ["C", 0.5, 0.5, 0.1734], ["C", 0.6667, 0.8333, 0.1734], ["C", 0.5, 1.0, 0.1734], ["C", 0.6667, 0.3333, 0.1734], ["C", 0.8333, 0.6667, 0.1734], ["C", 0.8333, 0.1667, 0.1734], ["Si", 1.0, 0.5, 0.2135], ["Si", 0.1667, 0.8333, 0.2135], ["Si", 0.0, 0.0, 0.2135], ["Si", 0.1667, 0.3333, 0.2135], ["Si", 0.3333, 0.6667, 0.2135], ["Si", 0.3333, 0.1667, 0.2135], ["Si", 0.5, 0.5, 0.2135], ["Si", 0.6667, 0.8333, 0.2135], ["Si", 0.5, 1.0, 0.2135], ["Si", 0.6667, 0.3333, 0.2135], ["Si", 0.8333, 0.6667, 0.2135], ["Si", 0.8333, 0.1667, 0.2135], ["C", 0.1667, 0.6667, 0.2269], ["C", 0.3333, 0.0, 0.2269], ["C", 0.1667, 0.1667, 0.2269], ["C", 0.3333, 0.5, 0.2269], ["C", 0.5, 0.8333, 0.2269], ["C", 0.5, 0.3333, 0.2269], ["C", 0.6667, 0.6667, 0.2269], ["C", 0.8333, 0.0, 0.2269], ["C", 0.6667, 0.1667, 0.2269], ["C", 0.8333, 0.5, 0.2269], ["C", 0.0, 0.8333, 0.2269], ["C", 0.0, 0.3333, 0.2269], ["H", 0.1667, 0.6667, 0.2495], ["H", 0.3333, 0.0, 0.2495], ["H", 0.1667, 0.1667, 0.2495], ["H", 0.3333, 0.5, 0.2495], ["H", 0.5, 0.8333, 0.2495], ["H", 0.5, 0.3333, 0.2495], ["H", 0.6667, 0.6667, 0.2495], ["H", 0.8333, 0.0, 0.2495], ["H", 0.6667, 0.1667, 0.2495], ["H", 0.8333, 0.5, 0.2495], ["H", 0.0, 0.8333, 0.2495], ["H", 0.0, 0.3333, 0.2495], ["O", 0.3397, 0.9294, 0.8488], ["Si", 0.9038, 0.3325, 0.835], ["O", 0.8371, 0.1746, 0.6148], ["O", 0.5906, 0.2351, 0.7864], ["Si", 0.5806, 0.0412, 0.7057], ["O", 0.8819, 0.2456, 0.8055], ["O", 0.3515, 0.1882, 0.963], ["O", 0.4748, 0.0048, 0.6167], ["O", 0.1615, 0.4502, 0.7266], ["O", 0.1755, 0.6067, 0.9218], ["O", 0.1993, 0.2997, 0.9045], ["Si", 0.7751, 0.8896, 0.7019], ["O", 0.73, 0.9758, 0.7931], ["O", 0.506, 0.1548, 0.9207], ["Si", 0.2582, 0.1454, 0.7517], ["Si", 0.1893, 0.924, 0.8562], ["O", 0.8405, 0.6661, 0.6168], ["O", 0.4345, 0.8882, 0.7067], ["O", 0.4885, 0.4754, 0.6173], ["La", 0.678, 0.4728, 0.6457], ["O", 0.1202, 0.0262, 0.7333], ["O", 0.7167, 0.9931, 0.8595], ["O", 0.2779, 0.0188, 0.6592], ["La", 0.3602, 0.5182, 0.9278], ["O", 0.6363, 0.7343, 0.6936], ["O", 0.3411, 0.1608, 0.6134], ["La", 0.218, 0.6711, 0.7004], ["La", 0.5699, 0.039, 0.8228], ["O", 0.7845, 0.6223, 0.8602], ["O", 0.2261, 0.1078, 0.7853], ["Si", 0.5628, 0.5701, 0.707], ["O", 0.4924, 0.4535, 0.6822], ["La", 0.0127, 0.8488, 0.6497], ["Si", 0.9191, 0.6759, 0.8833], ["O", 0.2847, 0.303, 0.7447], ["La", 0.981, 0.336, 0.9301], ["O", 0.1679, 0.8062, 0.9641], ["O", 0.2026, 0.0552, 0.8747], ["O", 0.0856, 0.7564, 0.8685], ["La", 0.6081, 0.7221, 0.8576], ["O", 0.3164, 0.6675, 0.967], ["Si", 0.5165, 0.1132, 0.7621], ["O", 0.8251, 0.172, 0.9635], ["Si", 0.8363, 0.1203, 0.8792], ["O", 0.3069, 0.5295, 0.7766], ["O", 0.8781, 0.5285, 0.9006], ["Si", 0.3312, 0.0146, 0.628], ["O", 0.8285, 0.8713, 0.7333], ["O", 0.6311, 0.137, 0.7358], ["O", 0.5022, 0.5265, 0.9664], ["La", 0.2437, 0.6642, 0.8425], ["O", 0.3957, 0.1307, 0.7437], ["O", 0.0077, 0.0011, 0.6165], ["O", 0.3476, 0.5459, 0.863], ["Si", 0.5036, 0.2655, 0.9439], ["La", 0.1092, 0.0516, 0.9232], ["La", 0.7273, 0.686, 0.9364], ["O", 0.9125, 0.0757, 0.9035], ["O", 0.1467, 0.6973, 0.6579], ["La", 0.2857, 0.3247, 0.6479], ["O", 0.4917, 0.9908, 0.9666], ["O", 0.106, 0.9141, 0.8262], ["O", 0.629, 0.1482, 0.6793], ["Si", 0.076, 0.9908, 0.8006], ["O", 0.0224, 0.519, 0.9668], ["O", 0.9749, 0.8677, 0.7774], ["La", 0.9072, 0.2709, 0.7254], ["O", 0.1951, 0.4941, 0.6625], ["Si", 0.1652, 0.5827, 0.6371], ["O", 0.997, 0.9885, 0.9645], ["La", 0.2551, 0.2986, 0.8587], ["O", 0.4468, 0.5715, 0.7299], ["O", 0.3086, 0.6597, 0.6166], ["O", 0.5647, 0.7353, 0.9068], ["Si", 0.8901, 0.1114, 0.7914], ["La", 0.6179, 0.981, 0.9324], ["O", 0.7645, 0.1966, 0.8985], ["O", 0.961, 0.2575, 0.859], ["O", 0.1926, 0.8692, 0.6131], ["La", 0.6465, 0.34, 0.8866], ["O", 0.6654, 0.3216, 0.6146], ["La", 0.7054, 0.0177, 0.645], ["O", 0.4607, 0.9566, 0.7763], ["O", 0.0108, 0.4996, 0.8301], ["O", 0.5264, 0.4011, 0.9227], ["O", 0.6685, 0.8388, 0.965], ["O", 0.022, 0.5082, 0.6166], ["Si", 0.9776, 0.879, 0.7432], ["O", 0.1639, 0.3338, 0.614], ["O", 0.8553, 0.6328, 0.68], ["O", 0.6896, 0.5569, 0.725], ["Si", 0.851, 0.5952, 0.713], ["O", 0.8514, 0.6574, 0.9681], ["O", 0.6587, 0.837, 0.6163], ["Si", 0.1698, 0.6613, 0.9533], ["O", 0.0009, 0.0818, 0.8115], ["O", 0.6251, 0.6383, 0.8082], ["La", 0.5416, 0.7467, 0.779], ["O", 0.7398, 0.2952, 0.8426], ["O", 0.928, 0.8036, 0.9034], ["La", 0.6693, 0.4593, 0.8153], ["O", 0.6439, 0.3272, 0.9652], ["O", 0.9817, 0.7433, 0.7287], ["O", 0.8923, 0.9561, 0.6774], ["O", 0.7212, 0.0073, 0.7061], ["O", 0.494, 0.3556, 0.8488], ["O", 0.1608, 0.3435, 0.9631], ["Si", 0.2896, 0.4574, 0.7464], ["O", 0.4742, 0.7854, 0.8237], ["O", 0.9546, 0.1619, 0.7602], ["O", 0.9004, 0.4789, 0.7196]]}, "definitions": "The barrier for holes is the channel's valence edge less the insulator's, and that for electrons is the insulator's conduction edge less the channel's. By our own rule, the glass's valence edge passes over one filled level for every 20 anions, which in oxides usually puts it 0.2 to 0.7 eV under the highest, and with nitrogen can put it further. Its conduction edge passes over up to as many empty levels that are spread over fewer than ten atoms.", "run_times": ["r²SCAN and HSE06 on the channel's crystal (8 atoms): 8 s on 16 vCPUs (Intel Xeon).", "melt, quench and vibrations of the glass with PET-MAD, 6 runs (99 atoms): 2,179 to 2,580 s each on 4 vCPUs (AMD EPYC).", "r²SCAN relaxation of the glass in the DFT code, 6 runs (99 atoms): 121 to 336 s each on 16 vCPUs (AMD EPYC, Intel Xeon).", "levels of the glass in the DFT code, once with HSE06 and twice with dielectric-dependent PBE0, 6 runs (99 atoms): 197 to 767 s each on 16 vCPUs (AMD EPYC, Intel Xeon).", "melt and quench of the insulator on the channel with PET-MAD, 10 runs (279 atoms): 674 to 1,968 s each on 16 vCPUs (AMD EPYC, Intel Xeon).", "r²SCAN relaxation of the stack in the DFT code, 10 runs (375 atoms): 196 to 589 s each on 16 vCPUs (AMD EPYC, Intel Xeon)."]}